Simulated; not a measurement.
{"formula": "ScI3", "space_group": "R-3", "property": "point defect", "of": {"defect": "Se on I's site"}, "method": {"name": "r²SCAN+rVV10 supercell at one k-point, searched from several starting structures in PBEsol, corrected for its size, and set against HSE06's band edges", "program": "VASP 6.6.1, with our DFT code for the band edges and the permittivity, and pydefect 0.10.1 for the correction", "known_error": "Twenty-four acceptors' levels were 0.26 eV from measured ones on average, and mostly too deep; formation energies were 0.5 eV off for Schottky and Frenkel pairs, nearly all in halides, and a like calculation of neutral oxygen vacancies was 0.8 eV off."}, "notes": ["Charges from +1 to −1 were calculated, in a supercell of 48 atoms whose images lie 12.9 Å apart. There, at one mean-value k-point, away from Γ, VASP relaxed ten defect structures with PBEsol, and then, with r²SCAN+rVV10, the best at each charge that the defect held. A relaxation stops, often at its first step in the second functional, once it is predicted to gain under 4 meV more in the first or 8 meV in the second, and that gain is counted. One that runs out of steps may have up to 50 meV left. The size correction (after Kumagai and Oba) uses a static permittivity of 5.0 to 10.1 by axis.", "The remaining notes are on the crystal's structure and ground state.", "The gap of a halide in r²SCAN+rVV10 is typically 25 to 35% too narrow, by our tests.", "With spin–orbit coupling a gap in r²SCAN+rVV10 is usually too narrow, so it needn't be nearer the real one than the gap without."], "caution": "Some of these results are doubtful; see the notes after them.", "values": {"host_band_gap_eV": 3.04, "stable_charges": [1, 0, -1], "transition_levels": [{"charges": "+1/0", "above_valence_band_eV": 0.49, "below_conduction_band_eV": 2.55}, {"charges": "0/-1", "above_valence_band_eV": 0.89, "below_conduction_band_eV": 2.15}], "formation_energy_with_fermi_level_at_valence_band_top_eV": {"+1": 1.4, "0": 1.89, "-1": 2.78}, "formation_energy_with_fermi_level_in_mid_gap_eV": 1.26, "growth_for_these_energies": {"favours_the_defect": "most", "chemical_potentials_from_elements_at_0_K_eV": {"Se": -1.59, "I": -1.06}, "in_equilibrium_with": ["I₂ gas at 1000 K and 1 bar", "solid ScSeI from Alexandria"]}, "unpaired_electrons": {"+1": 0, "0": 1, "-1": 0}, "capture_of_a_carrier": {"charge_before": 0, "captures": "electron", "zero_phonon_line_eV": 2.15, "relaxation_energy_eV": 0.53, "mean_phonon_energy_meV": 27, "huang_rhys_factor": 19.7, "classical_barrier_to_nonradiative_capture_eV": 1.26, "emission_peak_if_radiative_eV": 1.62, "emission_width_at_300_K_eV": 0.4}}, "structure": {"cell": {"a": 7.173, "c": 20.402}, "sites": [["Sc", "6c", 0, 0, 0.1664], ["I", "18f", 0.0007, 0.3459, 0.4182]], "relaxed_in": "r²SCAN+rVV10", "starting_structure": "a calculated one from the Materials Cloud three-dimensional crystals database, as copied in the data set Massive Atomic Diversity"}, "ground_state": {"method": "r²SCAN+rVV10", "program": "our DFT code", "energy_above_hull_meV_per_atom": 0, "magnetic_order": "none"}, "notes_on_the_results": {"notes": ["Aligned by the mean electrostatic potential, HSE06's valence-band top lies 0.31 eV below r²SCAN+rVV10's, and its conduction-band bottom 0.40 eV above r²SCAN+rVV10's, whose gap is 2.33 eV with the supercell's settings. These values leave out spin–orbit coupling, which narrows the ground state's gap by 0.35 eV. Unless it is said below, a deep level stays put while those edges move, so its depth changes by that edge's shift.", "At a charge of −1, it has 2 Sc at 2.51 Å, where I had 2 Sc at 2.88 Å. At a charge of 0, with one unpaired electron and 69% of the atoms' spin on one Se, it has 2 Sc at 2.66 Å, where I had 2 Sc at 2.88 Å, and lies 0.3 Å off the site. At a charge of +1, it has 1 I at 2.57 Å and 2 Sc at 2.72 to 2.86 Å, where I had 2 Sc at 2.88 Å, and lies 0.9 Å off the site, and one I atom has moved 0.8 Å towards the defect's site.", "At a charge of 0 the defect can capture an electron from the conduction-band bottom, which frees 2.15 eV. The atoms then move, by 3.8 amu^½ Å in mass-weighted distance, and give 0.53 eV to phonons, so the emission peaks at 1.62 eV. Of that relaxation, 0.13 eV is the correction for the cell's size, mostly for the ions' polarisation beyond it. The motion and its forces are only those within the cell. By the forces that set off that motion, the phonons' mean energy is 27 meV, and so the Huang–Rhys factor is 20. That makes the band 0.28 eV wide at half its height in the cold, and 0.40 eV at 300 K. The two states' parabolas cross 1.3 eV up, which is the classical barrier to capture without light. Any error in HSE06's gap passes into these energies. Stiff modes rule the phonons' mean energy, so the Huang–Rhys factor is a lower bound. The electron is taken from its band's edge, though by this method it first traps itself in this crystal, by 0.18 eV, which would lower the zero-phonon line by as much. In our tests in GaN, this method's emission peaks were 0.15 to 0.9 eV too low.", "I₂ is taken as no richer than at 1000 K and 1 bar, and all else is at 0 K. With the Fermi level less than 0.26 eV below the conduction-band bottom its energy is below zero, so it would form until it had pushed the Fermi level back.", "Only the nearest neighbours are listed, so longer bonds may be left out. HSE06 often makes so wide a gap too narrow, by a few tenths of an eV or, in the widest, by over 2 eV, so levels may lie further from one edge or both than is given, and one just inside the true gap may be missed. The edges' error also passes into the formation energies of charged states, and of those with a shallow or localised carrier."]}, "run_times": {"this_property": ["Our DFT code, r²SCAN single point, 2 runs (8 atoms): 8 s (50 k-points) and 11 s (162 k-points) on 4 vCPUs (AMD EPYC).", "Our DFT code, r²SCAN single point with band energies, 3 runs (8 atoms, 50 k-points): from 12 s (bands at 19 k-points) to 16 s (bands at 41 k-points) on 4 vCPUs (AMD EPYC), summing to 41 s.", "Our DFT code, HSE06 single point with band energies (8 atoms, 50 k-points, bands at 3 k-points): 2.4 min on 16 vCPUs (Intel Xeon).", "Our DFT code, r²SCAN single point with band energies (8 atoms, 4×4×4 k-mesh, bands at 4 k-points): 8 s on 4 vCPUs (Intel Xeon).", "Our DFT code, r²SCAN DFPT Γ-point phonons, permittivity and Born charges with their ground state (8 atoms, 4×4×4 k-mesh, further k-points of its own for the field's response): 45 s on 16 vCPUs (Intel Xeon).", "pydefect, finite-size charge corrections, 11 runs: 1 to 4 s each on 4 vCPUs (AMD EPYC), summing to 30 s.", "Its runs, timed or not, include those on the perfect crystal, and any on an element, but not those behind its hull of competing phases."]}}